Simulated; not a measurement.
{"material": "amorphous SiO₂/largely crystalline HfO₂ with an oxide layer of 50% Ge and 50% Pm", "family": "dipole layers between amorphous silica and largely crystalline hafnia", "design": {"dopant": "Pm", "codopant": "Ge", "share": 50}, "added_cations_1e14_per_cm2": {"Ge": 3.63, "Pm": 3.63}, "method": "Learned potentials made this structure. NEP89 quenched the two films, and PET-MAD relaxed them, and then, with every mass set to 25 u, melted the middle of the stack at 5000 K, held it at 3200 K for 4.5 ps, cooled it to 1400 K in 9 ps and then to 100 K, and relaxed it. r²SCAN in our DFT code at 500 eV (PAW, Γ point, dipole correction) then relaxed it for up to 12 steps, towards 0.12 eV/Å. Atoms tagged 0 stayed where the potentials put them, and those tagged 2 moved as one body. The undoped stacks' and crystalline oxides' values were calculated beforehand in our DFT code, with the same PAW files. A threshold shift is the vacuum step of a blank, which is the same stack with a layer of HfO₂, less this stack's. The learned potential is poor for open 4f shells, so it melted La in place of Pm, and only the DFT relaxation tells the two apart. There Pm is trivalent, with its 4f electrons held in the core, so their levels are left out of the gap.", "check_against_measurements": "This method missed its check: for six elements, differences between mean shifts were 0.32 V off, where 0.25 was allowed and predicting no change gives 0.44. That supports a large change's direction, and not its size. The other quantities are unchecked. No measured shift was compared for Ge. No measured shift was compared for Pm.", "limits": "There is no silicon channel, gate metal or fixed charge, and the layer was put at the interface by hand. The potentials have no explicit long-range electrostatics. PET-MAD's energies favour large dipoles more than r²SCAN's do, so it probably exaggerates differences between layers. The slab's free faces can set its gap. The melt's height is fixed by an assumed volume for each oxide, which the added thickness mostly repeats.", "note": "This is one small glass. Its step scatters from glass to glass by 0.6 to 1.2 V, depending on the layer, so only the mean of many is a prediction. A state's shares are as our DFT code divides it among the atoms, and another division would give other shares.", "caution": "Some of these results are doubtful; see the notes after them.", "zero_of_the_shifts": "The blank only adds HfO₂ to HfO₂, which should shift nothing, yet its vacuum step lies 0.26 ± 0.05 V from that of the stack with no layer, for an unknown cause. So the zero of these shifts is unsure by about that much, and those from the blank were mostly more negative than the measured ones. This layer's mean shift is negative from the blank and positive from the stack with no layer, so the calculation doesn't show which way it moves a threshold.", "threshold_shift_of_all_cells_V": {"mean": -0.233, "standard_error": 0.072, "cells": 126, "mean_from_the_stack_with_no_layer": 0.036}, "r2SCAN": {"vacuum_step_hafnia_less_silica_eV": 0.104, "slab_gap_eV": 3.771, "highest_filled_state_shares": {"Si": 0.0, "O": 0.95, "Hf": 0.05, "Pm": 0.0, "Ge": 0.0}, "lowest_empty_state_shares": {"Si": 0.05, "O": 0.59, "Hf": 0.16, "Pm": 0.05, "Ge": 0.16}, "threshold_shift_V": -2.021, "largest_force_left_eV_per_angstrom": 0.09, "dopants": {"Ge": {"effective_coordination_number": 4.12, "oxygen_bond_angstrom": 1.782, "share_of_its_oxygens_on_Si": 0.2, "share_of_its_oxygens_on_Hf": 0.67}, "Pm": {"effective_coordination_number": 4.68, "oxygen_bond_angstrom": 2.321, "share_of_its_oxygens_on_Si": 0.44, "share_of_its_oxygens_on_Hf": 0.56}}, "Si_O_Si_bridges": 41, "oxygens_on_one_Si": 14, "O_O_bonds": 0}, "structure_from_the_learned_potentials": {"cell_angstrom": [10.5, 10.5, 29.0], "elements": "Si Si O O Si O Si O O O O O Si O O O Si O O O O Si O O Si O O O O O Si O O O O O O Si O O Si O O O Si O O O O O O Si O Si O O O Si O Si Si O Si Si Si Si Si O Si O Si O O O O Hf O Hf O O Hf O O Hf Hf Hf O Hf Hf O Hf O O O O O O O O Hf Hf O O O Hf Hf O Hf O O O O O Hf O O Hf Hf O O O Hf O O O O O Hf O O O Hf Hf O O O O Hf Hf Hf O O O O Pm O O O Ge Pm Ge O Ge O O O O O O O Ge O Pm Pm O O", "tags": "1110110010101001010011110011100110001110111001110010000001111010000001102221222211111211211112222121222122122211211222111121112111222122112121211111111111111111111111", "positions_angstrom": [[10.445, 7.256, 11.352], [9.859, 4.285, 11.281], [9.58, 7.461, 9.952], [8.092, 8.083, 7.638], [0.183, 2.761, 8.947], [4.651, 5.948, 17.478], [3.524, 4.917, 7.664], [3.116, 3.634, 6.719], [9.02, 9.975, 10.673], [4.098, 6.416, 5.172], [1.176, 9.935, 9.696], [0.769, 2.7, 5.743], [10.483, 0.174, 10.606], [2.774, 8.664, 6.142], [2.64, 6.227, 7.305], [7.447, 1.366, 9.66], [5.498, 5.743, 5.804], [0.253, 4.054, 9.935], [1.29, 6.825, 5.216], [4.812, 10.078, 5.736], [4.206, 6.742, 11.695], [4.697, 3.4, 9.763], [10.177, 5.749, 11.871], [3.164, 0.864, 10.508], [6.309, 0.128, 5.93], [5.06, 5.32, 7.311], [4.941, 4.708, 15.205], [1.552, 7.372, 11.175], [3.515, 4.377, 9.188], [6.863, 2.955, 7.373], [2.055, 2.389, 6.699], [5.02, 2.101, 8.835], [0.348, 0.506, 12.126], [10.346, 6.828, 7.557], [1.585, 2.335, 8.257], [8.13, 5.674, 8.651], [3.523, 8.831, 10.415], [4.309, 1.294, 11.587], [9.246, 1.674, 14.726], [6.619, 6.899, 5.748], [3.47, 8.574, 14.66], [10.166, 1.58, 9.864], [6.414, 8.034, 12.577], [3.594, 10.123, 8.171], [2.75, 7.057, 5.911], [8.269, 4.304, 10.888], [6.041, 4.267, 9.698], [6.682, 6.596, 10.555], [6.418, 1.572, 5.171], [9.166, 7.465, 5.316], [4.902, 9.402, 14.698], [3.431, 10.082, 6.565], [10.021, 4.987, 5.806], [7.791, 7.989, 6.031], [2.642, 0.963, 6.201], [6.151, 4.342, 5.197], [6.517, 0.387, 7.515], [3.029, 7.856, 11.631], [9.889, 8.237, 12.519], [5.812, 6.659, 11.964], [2.809, 10.074, 9.63], [9.66, 3.036, 7.726], [7.287, 5.191, 9.95], [9.029, 7.041, 8.477], [10.364, 6.546, 5.946], [6.956, 3.012, 5.74], [6.589, 1.735, 8.4], [8.534, 3.008, 5.344], [9.867, 3.431, 6.151], [3.743, 1.062, 13.077], [4.828, 6.192, 15.901], [7.341, 9.453, 5.478], [6.019, 7.433, 23.823], [8.412, 9.182, 21.816], [3.212, 0.432, 23.771], [6.829, 8.594, 14.511], [5.69, 2.183, 22.012], [9.829, 0.429, 22.301], [6.019, 0.433, 23.823], [3.162, 9.184, 21.814], [1.106, 9.762, 17.004], [2.207, 7.113, 18.848], [6.146, 7.007, 15.474], [9.994, 2.249, 19.249], [8.331, 0.786, 16.22], [7.163, 9.182, 23.401], [7.939, 4.503, 14.708], [8.635, 9.306, 19.613], [4.577, 7.433, 22.296], [6.982, 10.242, 19.145], [3.174, 8.802, 19.544], [6.289, 1.105, 16.472], [1.943, 4.888, 16.983], [5.69, 5.682, 22.011], [3.161, 2.184, 21.814], [0.77, 0.43, 23.827], [3.161, 5.686, 21.814], [1.153, 1.19, 16.625], [8.46, 3.934, 23.775], [2.344, 2.842, 16.667], [1.915, 5.68, 23.401], [6.019, 3.934, 23.825], [0.44, 9.181, 22.013], [4.053, 2.068, 18.003], [7.164, 5.682, 23.402], [1.915, 2.18, 23.401], [10.09, 5.468, 18.093], [7.164, 2.182, 23.402], [0.769, 3.931, 23.829], [3.21, 3.933, 23.769], [9.59, 7.535, 20.249], [4.644, 7.445, 20.177], [8.411, 2.184, 21.817], [8.776, 5.804, 19.573], [8.792, 7.501, 15.064], [3.211, 7.433, 23.772], [9.827, 7.43, 22.302], [4.578, 3.934, 22.297], [4.275, 3.921, 20.105], [8.908, 2.061, 17.676], [4.231, 0.462, 20.083], [5.013, 5.675, 19.36], [0.439, 5.681, 22.015], [3.648, 1.838, 15.518], [3.611, 7.085, 15.263], [4.296, 9.3, 17.973], [0.439, 2.181, 22.016], [5.187, 1.078, 14.609], [7.615, 9.308, 16.274], [1.459, 2.632, 18.857], [0.771, 7.43, 23.826], [1.916, 9.179, 23.4], [9.827, 3.93, 22.302], [8.201, 7.574, 18.262], [8.46, 7.433, 23.776], [8.461, 0.431, 23.774], [10.424, 9.614, 15.005], [5.356, 0.385, 18.214], [4.579, 0.434, 22.298], [3.207, 2.256, 19.751], [5.69, 9.184, 22.01], [9.729, 0.448, 20.132], [8.411, 5.685, 21.816], [0.826, 6.649, 14.331], [6.93, 9.624, 10.181], [9.56, 3.94, 20.165], [2.943, 8.571, 13.093], [10.016, 3.293, 12.517], [8.943, 8.173, 16.806], [1.394, 1.043, 14.068], [10.349, 8.038, 14.233], [5.699, 0.474, 11.495], [1.137, 6.233, 17.768], [7.14, 0.09, 14.081], [1.701, 9.923, 18.86], [2.463, 9.481, 15.507], [4.433, 2.902, 11.27], [6.184, 2.622, 13.73], [6.106, 5.29, 12.722], [1.414, 3.188, 14.935], [6.325, 4.328, 14.182], [9.556, 9.809, 17.617], [8.285, 1.59, 12.656], [10.192, 4.642, 14.689], [6.896, 5.35, 19.289], [0.33, 7.694, 16.923]]}, "structure_after_r2SCAN": {"cell_angstrom": [10.5, 10.5, 29.0], "elements": "Si Si O O Si O Si O O O O O Si O O O Si O O O O Si O O Si O O O O O Si O O O O O O Si O O Si O O O Si O O O O O O Si O Si O O O Si O Si Si O Si Si Si Si Si O Si O Si O O O O Hf O Hf O O Hf O O Hf Hf Hf O Hf Hf O Hf O O O O O O O O Hf Hf O O O Hf Hf O Hf O O O O O Hf O O Hf Hf O O O Hf O O O O O Hf O O O Hf Hf O O O O Hf Hf Hf O O O O Pm O O O Ge Pm Ge O Ge O O O O O O O Ge O Pm Pm O O", "tags": "1110110010101001010011110011100110001110111001110010000001111010000001102221222211111211211112222121222122122211211222111121112111222122112121211111111111111111111111", "positions_angstrom": [[10.568, 7.288, 11.288], [9.869, 4.341, 11.238], [9.63, 7.534, 9.922], [8.092, 8.083, 7.638], [0.185, 2.758, 8.945], [4.862, 6.101, 17.419], [3.524, 4.917, 7.664], [3.116, 3.634, 6.719], [9.055, 10.128, 10.954], [4.098, 6.416, 5.172], [1.181, 9.906, 9.794], [0.769, 2.7, 5.743], [10.552, 0.238, 10.715], [2.774, 8.664, 6.142], [2.64, 6.227, 7.305], [7.475, 1.351, 9.636], [5.498, 5.743, 5.804], [0.266, 4.067, 9.908], [1.29, 6.825, 5.216], [4.812, 10.078, 5.736], [4.344, 6.783, 11.732], [4.698, 3.419, 9.764], [10.189, 5.809, 11.817], [3.147, 0.882, 10.481], [6.309, 0.128, 5.93], [5.06, 5.32, 7.311], [5.164, 4.807, 15.168], [1.687, 7.28, 11.122], [3.509, 4.389, 9.188], [6.863, 2.955, 7.373], [2.055, 2.389, 6.699], [5.029, 2.125, 8.833], [0.491, 0.71, 12.172], [10.346, 6.828, 7.557], [1.585, 2.335, 8.257], [8.13, 5.674, 8.651], [3.578, 8.832, 10.397], [4.297, 1.302, 11.555], [9.45, 1.715, 14.713], [6.619, 6.899, 5.748], [3.651, 8.669, 14.6], [10.187, 1.562, 9.848], [6.583, 8.153, 12.474], [3.594, 10.123, 8.171], [2.75, 7.057, 5.911], [8.286, 4.316, 10.861], [6.03, 4.302, 9.716], [6.737, 6.65, 10.502], [6.418, 1.572, 5.171], [9.166, 7.465, 5.316], [5.083, 9.485, 14.582], [3.431, 10.082, 6.565], [10.021, 4.987, 5.806], [7.791, 7.989, 6.031], [2.642, 0.963, 6.201], [6.151, 4.342, 5.197], [6.517, 0.387, 7.515], [3.128, 7.849, 11.623], [10.136, 8.309, 12.454], [5.958, 6.747, 11.957], [2.82, 10.063, 9.643], [9.66, 3.036, 7.726], [7.29, 5.207, 9.95], [9.029, 7.041, 8.477], [10.364, 6.546, 5.946], [6.956, 3.012, 5.74], [6.589, 1.735, 8.4], [8.534, 3.008, 5.344], [9.867, 3.431, 6.151], [3.778, 1.087, 13.06], [5.036, 6.301, 15.838], [7.341, 9.453, 5.478], [6.205, 7.624, 23.721], [8.597, 9.373, 21.714], [3.397, 0.623, 23.669], [7.028, 8.706, 14.432], [5.876, 2.374, 21.91], [10.014, 0.62, 22.199], [6.204, 0.624, 23.722], [3.348, 9.375, 21.712], [1.326, 9.876, 16.963], [2.412, 7.35, 18.67], [6.344, 7.122, 15.388], [10.2, 2.426, 19.213], [8.52, 0.943, 16.238], [7.349, 9.373, 23.299], [8.152, 4.557, 14.749], [8.834, 9.483, 19.52], [4.763, 7.624, 22.195], [7.203, 10.447, 19.006], [3.395, 8.992, 19.45], [6.46, 1.235, 16.35], [2.19, 5.032, 16.898], [5.876, 5.873, 21.909], [3.347, 2.375, 21.712], [0.955, 0.62, 23.725], [3.347, 5.877, 21.712], [1.356, 1.286, 16.529], [8.645, 4.125, 23.673], [2.522, 2.98, 16.574], [2.1, 5.871, 23.3], [6.204, 4.125, 23.723], [0.625, 9.372, 21.912], [4.242, 2.254, 17.905], [7.35, 5.873, 23.3], [2.1, 2.371, 23.3], [10.333, 5.629, 18.026], [7.349, 2.373, 23.3], [0.955, 4.122, 23.728], [3.396, 4.123, 23.668], [9.795, 7.722, 20.146], [4.843, 7.631, 20.079], [8.597, 2.375, 21.715], [8.991, 5.982, 19.475], [8.986, 7.638, 14.976], [3.397, 7.624, 23.671], [10.013, 7.621, 22.2], [4.764, 4.125, 22.195], [4.477, 4.091, 20.008], [9.102, 2.229, 17.655], [4.441, 0.65, 19.984], [5.233, 5.845, 19.299], [0.625, 5.872, 21.913], [3.828, 1.956, 15.433], [3.804, 7.176, 15.191], [4.51, 9.491, 17.872], [0.624, 2.372, 21.915], [5.358, 1.18, 14.509], [7.828, 9.463, 16.163], [1.65, 2.783, 18.751], [0.957, 7.621, 23.724], [2.102, 9.37, 23.299], [10.013, 4.121, 22.2], [8.393, 7.736, 18.165], [8.646, 7.624, 23.674], [8.646, 0.622, 23.672], [10.715, 9.69, 14.876], [5.544, 0.578, 18.125], [4.764, 0.625, 22.197], [3.4, 2.437, 19.652], [5.875, 9.374, 21.909], [9.93, 0.609, 20.041], [8.597, 5.876, 21.715], [0.966, 6.646, 14.276], [7.034, 9.698, 10.315], [9.764, 4.129, 20.082], [3.025, 8.608, 13.062], [10.064, 3.391, 12.498], [9.145, 8.32, 16.713], [1.591, 1.096, 14.122], [10.574, 8.095, 14.176], [5.662, 0.463, 11.428], [1.358, 6.386, 17.64], [7.272, 0.17, 13.921], [1.924, 10.135, 18.8], [2.696, 9.609, 15.468], [4.417, 2.914, 11.261], [6.386, 2.714, 13.641], [6.356, 5.421, 12.734], [1.538, 3.264, 14.863], [6.56, 4.403, 14.169], [9.763, 9.968, 17.516], [8.534, 1.591, 12.688], [10.369, 4.677, 14.479], [7.106, 5.524, 19.213], [0.512, 7.844, 16.817]]}, "notes_on_the_results": {"known_limit": "Where our DFT code holds a lanthanide's 4f shell in the core, it uses pslibrary's PAW files with an added f projector. That projector was set by agreement with VASP, so a repeat in VASP isn't wholly independent. "}, "run_times": ["melt and quench of 2 cells with the learned potential PET-MAD, 64 runs (166 atoms): 2,229 to 7,440 s each on 4 vCPUs (AMD EPYC, Intel Xeon).", "r²SCAN relaxation in our DFT code, 127 runs (166 atoms): 146 to 2,264 s each on 16 vCPUs (AMD EPYC, Intel Xeon).", "HSE06 single point in our DFT code, 4 runs (166 atoms): 524 to 1,050 s each on 16 vCPUs (AMD EPYC, Intel Xeon)."]}